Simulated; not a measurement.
{"formula": "K14Fe4O13", "space_group": "P2_1/c", "property": "Bader charges", "method": {"name": "r²SCAN+U (U = 2.5 eV on Fe), with Bader's analysis of the density", "program": "our DFT code", "known_error": "In our tests on over 100 crystals, our DFT code's and VASP's mean charges of an element differed by 0.01 e in the median, and by about 0.3 e at most, in perchlorates, where our DFT code's match a calculation with all the electrons."}, "notes": ["A Bader charge is not an oxidation state: in a salt it's usually smaller, and in an alloy it also counts how the atoms share the space.", "Our own script averages the atoms' charges, and gives any maximum of the density on a bond between two like atoms of a non-metal or metalloid to those atoms.", "The remaining notes are on the crystal's structure and ground state.", "In our tests on oxides, the gap in r²SCAN with a U missed measured ones by 0.5 eV on average, and was about as often too wide as too narrow.", "r²SCAN+U can choose the wrong magnetic order, or give one to a crystal that really has none."], "values": {"mean_charges_e": {"K": 0.81, "Fe": 1.68, "O": -1.39}, "mean_basin_volumes_Å3": {"K": 20.7, "Fe": 9.8, "O": 18.9}}, "structure": {"cell": {"a": 6.672, "b": 29.549, "c": 6.683, "beta": 119.08}, "sites": [["K", "4e", 0.2183, 0.114, 0.4572], ["K", "4e", 0.2218, 0.7192, 0.945], ["K", "4e", 0.2241, 0.229, 0.4425], ["K", "4e", 0.229, 0.001, 0.4582], ["K", "4e", 0.2388, 0.6117, 0.9556], ["K", "4e", 0.3534, 0.0504, 0.0034], ["K", "4e", 0.3696, 0.6513, 0.5018], ["Fe", "4e", 0.1492, 0.1636, 0.0016], ["Fe", "4e", 0.1552, 0.5544, 0.4994], ["O", "2a", 0, 0, 0], ["O", "4e", 0.0271, 0.1037, 0.9982], ["O", "4e", 0.0611, 0.7063, 0.4985], ["O", "4e", 0.1708, 0.1718, 0.7326], ["O", "4e", 0.1748, 0.5566, 0.2301], ["O", "4e", 0.4324, 0.1696, 0.2718], ["O", "4e", 0.4408, 0.5567, 0.7659]], "relaxed_in": "r²SCAN+U (U = 2.5 eV on Fe)", "starting_structure": "a measured one from the Crystallography Open Database"}, "ground_state": {"method": "r²SCAN+U", "program": "our DFT code", "energy_above_hull_meV_per_atom": 0, "magnetic_order": "antiferromagnetic"}, "run_times": {"this_property": ["Our DFT code, r²SCAN+U single point with Bader charges (124 atoms, 20 k-points, spin-polarised): 11 min on 32 vCPUs (Intel Xeon)."]}}